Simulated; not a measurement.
{"formula": "Sr3LaCo4O12", "space_group": "Pm", "property": "relaxed structure and formation energy", "method": {"name": "r²SCAN+U (U = 2.3 eV on Co)", "program": "dft", "known_error": "On oxides and halides with a U in our tests, it missed measured formation enthalpies by 0.03 eV per atom and volumes by 1% on average. Its competing phases and elements may have used any of our builds. Put on one zero, their energies agreed within 0.13 meV per atom in nine of ten, but about one magnetic run in fifty ended in another state."}, "notes": ["A learned potential took the relaxation's first steps, and DFT finished it. No distortion of lower symmetry was looked for, except any that an order of spins or orbitals brings, so the crystal may be unstable against one.", "The hull is built from a list of measured and predicted phases of these elements, in the same method. Most of those were relaxed by a learned potential and then loosely by DFT, which in a few left the potential's cell as it was.", "The energies of the metals with a U, and of O₂, F₂ and Cl₂, each have a shift that is fitted to measured formation enthalpies.", "A label such as Sr1 counts that element's sites, in the structure's order.", "The formation energy is relative to fcc Sr (ferromagnetic in r²SCAN, unlike the real metal; the moments lower that metal by about 8 meV per Sr atom), double hcp La, Co's fitted energy and O₂'s fitted energy.", "Our list of phases has no other structure of this formula, so none was compared.", "Its gap is called direct or indirect in the zone of the magnetic cell, which is twice as large as the crystal's primitive cell and folds its bands.", "In our tests on oxides, the gap in r²SCAN with a U missed measured ones by 0.5 eV on average, and was about as often too wide as too narrow.", "r²SCAN+U can choose the wrong magnetic order, or give one to a crystal that really has none."], "caution": "Some of these results are doubtful; see the notes after them.", "structure": {"cell": {"a": 4.845, "b": 5.393, "c": 9.211, "beta": 89.98}, "sites": [["Sr", "1a", 0, 0, 0], ["Sr", "1a", 0.4898, 0, 0.6579], ["Sr", "1b", 0.5016, 0.5, 0.1615], ["La", "1b", -0.0071, 0.5, 0.4832], ["Co", "1a", 0.3465, 0, 0.3293], ["Co", "1a", 0.8449, 0, 0.3284], ["Co", "1b", 0.1407, 0.5, 0.8234], ["Co", "1b", 0.6408, 0.5, 0.8226], ["O", "1a", 0.0922, 0, 0.487], ["O", "1a", 0.6024, 0, 0.1715], ["O", "1b", 0.373, 0.5, 0.6664], ["O", "1b", 0.8982, 0.5, 0.9757], ["O", "2c", 0.0938, 0.2357, 0.253], ["O", "2c", 0.3942, 0.2727, 0.9003], ["O", "2c", 0.605, 0.2364, 0.4087], ["O", "2c", 0.8834, 0.2739, 0.743]], "relaxed_in": "r²SCAN+U (U = 2.3 eV on Co)", "before_relaxation": {"source": "a guess, made by putting other elements into another crystal's structure, and relaxing or resizing it with learned potentials", "space_group": "Pm", "cell": {"a": 4.768, "b": 5.401, "c": 9.164, "beta": 90.19}, "sites": [["Sr", "1a", 0, 0, 0], ["Sr", "1a", 0.4978, 0, 0.6764], ["Sr", "1b", 0.5073, 0.5, 0.1666], ["La", "1b", 0.0039, 0.5, 0.5034], ["Co", "1a", 0.3643, 0, 0.3389], ["Co", "1a", 0.8481, 0, 0.338], ["Co", "1b", 0.1681, 0.5, 0.8355], ["Co", "1b", 0.6529, 0.5, 0.8331], ["O", "1a", 0.1088, 0, 0.4943], ["O", "1a", 0.6063, 0, 0.1807], ["O", "1b", 0.4027, 0.5, 0.6725], ["O", "1b", 0.9075, 0.5, 0.9874], ["O", "2c", 0.1073, 0.231, 0.2639], ["O", "2c", 0.4096, 0.2675, 0.9151], ["O", "2c", 0.6119, 0.238, 0.4192], ["O", "2c", 0.9092, 0.2739, 0.7516]]}}, "values": {"formation_energy_eV_per_atom": -2.089, "energy_above_hull_meV_per_atom": 14, "band_gap_eV": 0.92, "gap_is_direct": false, "least_direct_gap_eV": 0.94, "density_g_per_cm3": 5.72, "volume_Å3_per_atom": 12.03, "magnetic_order": "antiferromagnetic", "kind_of_order_is_decided_in_this_method": false, "net_moment_μB_per_formula_unit": 0.0, "dimensions_of_bonding": 3, "is_polar": true, "nearest_neighbours_Å": {"Co–O": 1.83, "La–O": 2.45, "Sr–O": 2.49}, "neighbours": {"Sr1 and Sr3": "9 O at 2.49 to 2.85 Å [3 more O at 3.31 to 3.41 Å]", "Sr2": "9 O at 2.49 to 2.76 Å [3 more O at 3.32 to 3.38 Å]", "La": "9 O at 2.45 to 2.74 Å [3 more O at 3.36 to 3.44 Å]", "Co1": "6 O (3 at 1.90, 1 at 1.91 and 2 at 1.93 Å) [CoO₆ octahedron, angles 82 to 98°]", "Co2, Co3 and Co4": "6 O at 1.83 to 1.94 Å [CoO₆ octahedron, angles 80 to 99°]", "O1": "2 Co at 1.89 and 1.90 Å (80° apart), 1 Sr at 2.49 Å and 2 La at 2.74 Å", "O2, O4 and O6": "2 Co at 1.83 to 1.91 Å (80 to 81° apart) and 3 Sr at 2.49 to 2.75 Å", "O3, O5 and O7": "2 Co at 1.83 to 1.94 Å (79 to 80° apart), 1 La at 2.45 to 2.60 Å and 2 Sr at 2.58 to 2.76 Å", "O8": "2 Co at 1.85 and 1.89 Å (81° apart), 2 Sr at 2.54 and 2.85 Å and 1 La at 2.74 Å"}, "shortest_distances_of_other_pairs_Å": {"Co–Co": 2.41, "Sr–Co": 3.1, "La–Co": 3.13, "Sr–La": 3.8, "Sr–Sr": 3.91}, "lowest_mixture_of_other_formulas": [{"formula": "Sr6Co5O15", "space_group": "R3", "share_of_atoms": 0.473, "formation_energy_eV_per_atom": -2.112, "structure_is_from": "the Materials Project"}, {"formula": "SrCo3O6", "space_group": "C2", "share_of_atoms": 0.364, "formation_energy_eV_per_atom": -1.619, "structure_is_by_analogy": true}, {"formula": "La2O2(O2)", "space_group": "C2/m", "share_of_atoms": 0.15, "formation_energy_eV_per_atom": -3.24, "structure_is_by_analogy": true}, {"formula": "SrO2", "space_group": "C2/c", "share_of_atoms": 0.014, "formation_energy_eV_per_atom": -2.196, "structure_is_from": "OQMD"}], "energy_above_that_mixture_meV_per_atom": 14}, "notes_on_the_results": {"notes": ["Through its 9 O, Sr1 shares faces with 3 Co, edges with 6 Sr and 3 Co, and corners with 2 Sr, 4 La and 3 Co. Through its 9 O, Sr2 shares faces with 3 Co, edges with 2 Sr, 4 La and 3 Co, and corners with 6 Sr and 3 Co. Through its 9 O, Sr3 shares faces with 3 Co, edges with 4 Sr, 2 La and 3 Co, and corners with 6 Sr and 3 Co. Through its 9 O, La shares faces with 3 Co, edges with 6 Sr and 3 Co, and corners with 4 Sr, 2 La and 3 Co. Through its 6 O, each Co shares faces with 1 to 3 Sr, 0 to 2 La and 2 Co, edges with 1 to 3 Sr and 0 to 2 La, and corners with 1 to 3 Sr and 0 to 2 La.", "The SrO₂ in the mixture lies 9 meV per atom below a measured form, which is in space group I4/mmm (COD 1010114).", "The magnetic order is undecided, since the lowest states are too close to rank with confidence.", "The gap depends on the order: in r²SCAN+U and on the same k-points, another state, with a net moment of 1.0 μB per formula unit, has a gap that is 0.11 eV narrower.", "Occupations of the d shells' natural orbitals, out of 1 for each spin, with U = 2.3 eV on Co: Co1, majority 1.00, 0.99 × 2, 0.36, 0.35 and minority 0.99 × 2, 0.93, 0.37, 0.36; Co2, majority 1.00, 0.99 × 2, 0.55 × 2 and minority 0.99 × 2, 0.43, 0.42, 0.22; Co3, majority 1.00 × 2, 0.99, 0.54, 0.53 and minority 1.00, 0.99, 0.45, 0.41, 0.22; Co4, majority 1.00 × 2, 0.99, 0.55, 0.53 and minority 1.00, 0.99, 0.50, 0.37, 0.22.", "The electrons with a U may settle in several states, and this is the lowest that a search found in this cell."]}, "run_times": {"relaxation_and_ground_state": ["The learned potential PET-OMat, first guess at the structure, which DFT may not use (20 atoms): 9 s on 4 vCPUs (Intel Xeon).", "r²SCAN+U single point, 12 runs (20 atoms): from 36 s (72 k-points, light settings) to 4.4 min (36 k-points, spin-polarised) on 4 vCPUs (Intel Xeon), summing to 31 min.", "r²SCAN+U single point, 36 runs (spin-polarised): from 15 s (40 atoms, 12 k-points, light settings) to 3.3 min (20 atoms, 96 k-points, light settings) on 16 vCPUs, summing to 50 min.", "r²SCAN+U search for the lowest filling of the orbitals, 3 runs (spin-polarised, light settings): from 3.2 min (40 atoms, 6 k-points) to 15 min (20 atoms, 12 k-points) on 4 vCPUs (Intel Xeon), summing to 32 min.", "r²SCAN+U relaxation, 9 runs (spin-polarised): from 2.3 min (20 atoms, 168 k-points, 6 steps) to 13 min (20 atoms, 144 k-points, 14 steps) on 16 vCPUs, summing to 55 min.", "r²SCAN+U single point with band energies, 2 runs (40 atoms, 84 k-points, spin-polarised): 4.1 min (bands at 34 k-points) and 10 min (bands at 153 k-points) on 16 vCPUs (Intel Xeon).", "Together these used 36 vCPU-hours."]}}